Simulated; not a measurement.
{"formula": "Sr2Cu4AuSb3", "space_group": "P-4m2", "property": "Mössbauer parameters", "of": {"nucleus": "197Au"}, "method": {"name": "r²SCAN", "program": "dft", "known_error": "Those of linear gold(I) were 11 to 38% too small, and those of square-planar gold(III) up to 1.9 mm/s off, most of all where the measured one is near zero."}, "notes": ["Spin–orbit coupling is left out, which can move the gradients at and beside Au and Sb. In our tests it moved some heavy elements' by next to nothing, and Bi's in Bi₂Se₃ by over half.", "The line was fitted to shifts from −1.47 to +2.45 mm/s, so one outside that range may be further off."], "structure": {"cell": {"a": 4.508, "c": 10.603}, "sites": [["Sr", "2g", 0, 0.5, 0.2487], ["Cu", "1a", 0, 0, 0], ["Cu", "1b", 0.5, 0.5, 0], ["Cu", "2g", 0, 0.5, 0.6255], ["Au", "1c", 0.5, 0.5, 0.5], ["Sb", "1d", 0, 0, 0.5], ["Sb", "2g", 0, 0.5, 0.867]], "relaxed_in": "r²SCAN", "starting_structure": "a calculated one from the Alexandria database"}, "values": {"sites": {"Au": {"isomer_shift_mm_per_s": null, "quadrupole_splitting_mm_per_s": 2.44, "Vzz_1e21_V_per_m2": 23.0, "asymmetry": 0, "Vzz_axis": "along c"}}}, "ground_state": {"method": "r²SCAN", "program": "dft", "energy_above_hull_meV_per_atom": 49, "magnetic_order": "none"}, "notes_on_the_results": {"notes": ["The parameters are for atoms at rest. Velocities are for the γ ray of 77.3 keV. The splitting has the sign of eQVzz, for the ground level's tabulated quadrupole moment Q of +547 mb (Stone, IAEA, INDC(NDS)-0833, 2021).", "At Au the isomer shift comes out as +3.35 mm/s.", "By Löwdin's projections in the DFT code, Au's d orbitals hold 9.75 electrons, and dxy + dx²−y² − (dxz + dyz)/2 − dz² is −0.01, with z along the axis of Vzz. These counts move charge from anions to cations, so they compare only between sites with like neighbours, and to about 0.03 electron. A positive imbalance makes Vzz more positive, but uneven p orbitals, which aren't counted, often outweigh it.", "The isomer shift is against a source in Pt, from the density at the nucleus by a straight line that is fitted to the measured shifts of 12 sites. It misses those by nearly a fifth of their range, so the shift isn't given as a value."]}, "run_times": {"this_property": ["r²SCAN single point with electric field gradients (10 atoms, 1,960 k-points): 84 s on 4 vCPUs (Intel Xeon).", "r²SCAN single point with electric field gradients on a coarser k-mesh as a check (10 atoms, 864 k-points): 1.7 min on 4 vCPUs (Intel Xeon).", "r²SCAN single point (10 atoms, 384 k-points): 55 s on 4 vCPUs (AMD EPYC).", "Together these used 16 vCPU-minutes."]}}